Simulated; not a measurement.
{"formula": "FeRh5Ir2", "space_group": "I4/mmm", "property": "altermagnetism and spin splitting", "method": {"name": "r²SCAN", "program": "dft", "known_error": "Its classing of a given order agreed with a second analysis for all 137 antiferromagnets in our tests, so it is as sure as the calculated order and structure."}, "notes": ["These values belong to the calculated collinear order, which may well not be the real one, and another order would have others.", "In the calculated order, spins are opposed in half of the Fe–Fe pairs at 3.80 Å and in all at 5.37 Å. The real crystal's pattern can be another.", "The values leave out spin–orbit coupling.", "The remaining notes are on the crystal's structure and ground state.", "r²SCAN puts the magnetic metals Cr, Fe and Co too low in energy beside many of their compounds, so one that has been made can seem unstable, most of all where that element is among its competing phases.", "A non-collinear magnetic order, of which none was calculated, may be lower.", "r²SCAN can give a metal moments that are too large, or that the real one lacks, and can choose the wrong order."], "caution": "The crystal's structure or ground state is in some doubt; see the notes after the results.", "structure": {"cell": {"a": 3.798, "c": 15.24}, "sites": [["Fe", "2a", 0, 0, 0], ["Rh", "2b", 0, 0, 0.5], ["Rh", "8g", 0, 0.5, 0.1253], ["Ir", "4e", 0, 0, 0.2508]], "relaxed_in": "r²SCAN", "starting_structure": "a calculated one from the Alexandria database"}, "values": {"is_altermagnet": false, "largest_spin_moment_within_a_sphere_μB": 3.39}, "ground_state": {"method": "r²SCAN", "program": "dft", "energy_above_hull_meV_per_atom": 30, "magnetic_order": "antiferromagnetic", "kind_of_order_is_decided_in_this_method": false}, "notes_on_the_results": {"notes": ["It isn't an altermagnet, since a translation takes one spin's atoms to the other's, which makes the two spins' bands the same at every k-point. None of the orders that were searched is one.", "The remaining notes are on the crystal's structure and ground state.", "The magnetic order is undecided, since the lowest states are too close to rank with confidence."]}}